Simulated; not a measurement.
{"formula": "Y2InCl7", "space_group": "Pnma", "property": "effective masses", "method": {"name": "r²SCAN+rVV10 without spin–orbit coupling or phonons, as the bare bands' conductivity masses, averaged over each edge's carriers at 300 K", "program": "The DFT code and BoltzTraP2 26.3.1", "known_error": "We have no test on bands as narrow as its holes', whose masses depend strongly on the functional, and whose real carriers often hop as small polarons, while in our tests the electrons' masses of 12 semiconductors were 8% off HSE06's."}, "notes": ["A carrier's mass is the harmonic mean over directions.", "The distance to the next band is the least at one k-point, among the states within 0.1 eV of the edge.", "Coordinates of k are in the reciprocal axes of the conventional cell.", "The remaining notes are on the crystal's structure and ground state.", "The gap of a halide in r²SCAN+rVV10 is typically 25 to 35% too narrow, by our tests."], "structure": {"cell": {"a": 12.439, "b": 6.867, "c": 12.61}, "sites": [["Y", "4c", 0.2336, 0.25, 0.0337], ["Y", "4c", 0.2488, 0.25, 0.3354], ["In", "4c", 0.039, 0.25, 0.6987], ["Cl", "4c", 0.4005, 0.25, 0.1812], ["Cl", "8d", 0.1113, 0.0098, 0.9139], ["Cl", "8d", 0.1268, 0.0084, 0.4539], ["Cl", "8d", 0.1696, 0.0026, 0.1871]], "relaxed_in": "r²SCAN+rVV10", "starting_structure": "a measured one from the Crystallography Open Database"}, "values": {"electron_mass_mₑ": 1.7, "electron_masses_by_direction_mₑ": {"along b": 0.87, "along c": 1.9, "along a": 11}, "electron_density_of_states_mass_mₑ": 2.2, "effective_density_of_conduction_states_at_300_K_per_cm3": 8.5e+19, "conduction_bottom_at": "Γ", "distance_to_the_next_conduction_band_eV": 0.0, "hole_mass_mₑ": 3.3, "hole_masses_by_direction_mₑ": {"along b": 1.2, "along c": 18, "along a": 27}, "hole_density_of_states_mass_mₑ": 9.2, "effective_density_of_valence_states_at_300_K_per_cm3": 7.1e+20, "valence_top_at": "near k = (0.06, 0.44, 0.44)", "distance_to_the_next_valence_band_eV": 0.0}, "ground_state": {"method": "r²SCAN+rVV10", "program": "dft", "energy_above_hull_meV_per_atom": 0, "magnetic_order": "none"}, "notes_on_the_results": {"notes": ["Two bands meet at the valence top, to within 5 meV."]}, "run_times": {"this_property": ["r²SCAN+rVV10 single point with band energies, 7 runs (40 atoms, 8 k-points): from 9 s (bands at 1 k-point) to 2.5 min (bands at 320 k-points) on 16 vCPUs (AMD EPYC), summing to 7.9 min.", "BoltzTraP2, band interpolation and Boltzmann transport (40 atoms, 10 bands, 425 irreducible k-points): 8 s on 4 vCPUs (AMD EPYC).", "Together these used 2.1 vCPU-hours."]}}